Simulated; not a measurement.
{"material": "amorphous Ge₂₂As₁₁Si₇Se₆₀", "family": "infrared chalcogenide glasses", "design": {"base": "Se", "second": "Ge", "second_percent": 22, "third": "As", "third_percent": 11, "fourth": "Si", "fourth_percent": 7}, "nominal_atomic_percent": {"As": 11.0, "Ge": 22.0, "Se": 60.0, "Si": 7.0}, "method": "A learned potential (a NEP) cooled 6 melts of about 100 atoms (starting temperature 1200 K) at 0.7 K/ps, under 0.3 GPa, and another, PET-MAD, annealed them. r²SCAN+rVV10 then relaxed each glass's atoms and volume at 0 K. The melts were cooled under a load, which was chosen to bring six trial glasses near their measured densities. So fast a quench leaves more disorder than a real glass has, and the composition may really crystallise or unmix. VASP then calculated the cells in r²SCAN+rVV10 at one k-point, without spin. A cell counts as relaxed if no force is over 0.15 eV/Å. A learned potential proposes how the ions follow a strain or a field, and directions in which it slides are pinned. That can leave one cell's modulus a fifth too high. The moduli are Voigt's averages, an upper bound. Neighbours are counted within 0.4 Å of the sum of their covalent radii but not across four-membered rings, and their means are over the atoms. The mean bond length averages each kind of bond's median. The formation energy is from the elements' crystals and molecules, whose runs had their own cutoff and k-meshes, with no correction. The electrons' responses are plain r²SCAN's. The spectrum is of independent electrons on a finer mesh, with the empty bands raised by HSE06's shift. Tauc's line is fitted where α is 100,000 to 400,000 per cm. The index is at 1550 nm, from that spectrum alone. The index leaves out the defects' absorption, below the Tauc gap or under 0.25 eV in r²SCAN. A nearly gapless cell's index can be a fifth from the others'.", "check_against_measurements": {"summary": "Against measurements on chalcogenide films and glasses, this method's mean error, and its root-mean-square error in a change, were: density 3% low and 4% (32 cases, and 1 with no value); Young's modulus 14% low and 20% (32 cases); index 7% high and 11% (18 cases); dielectric constant κ 4% high and 24% (8 cases, and 2 with no value); Tauc gap 22% low and 29% (27 cases). Over amorphous materials of all sorts, they were 1% high and 2% for 50 bond lengths, and 1% high and 13% for 53 coordination numbers. Between like materials the Tauc gap did no better than predicting no change. There were too few cases to judge dielectric constant κ. No formation energy or thermal conductivity was compared.", "properties": {"density": {"bar": "met", "least_change_taken_as_resolved": "10%"}, "Young's modulus": {"bar": "missed, with an error in a change of 20%, against a bar of 13% and 44% for predicting no change", "least_change_taken_as_resolved": "22%"}, "refractive index": {"bar": "missed, with an error in a change of 11%, against a bar of 3.5% and 22% for predicting no change", "least_change_taken_as_resolved": "13%"}, "mean bond length": {"bar": "missed, with an error in a change of 2.7% among films, against a bar of 2% and 22% for predicting no change", "least_change_taken_as_resolved": "4%"}, "mean coordination number": {"bar": "missed, with an error in a change of 13% (15% among films), against a bar of 10% and 69% for predicting no change", "least_change_taken_as_resolved": "17%"}}, "failed": {"Tauc gap, between like materials": "an error in a change of 29%, against a bar of 9% and 24% for predicting no change"}}, "remarks": ["Tauc's line is fitted to the cells' mean r²SCAN spectrum of independent electrons, raised by that much, where α is 100,000 to 400,000 cm⁻¹."], "density_g_per_cm3": {"mean": 4.123, "standard_error": 0.016, "cells": 6}, "youngs_modulus_gpa": {"mean": 18.33, "standard_error": 0.631, "cells": 6}, "refractive_index": {"mean": 2.583, "standard_error": 0.021, "cells": 4}, "static_dielectric_constant": {"mean": 9.445, "standard_error": 0.333, "cells": 4}, "tauc_gap_ev": {"mean": 1.6, "standard_error": 0.025, "cells": 4}, "mean_coordination": {"mean": 2.677, "standard_error": 0.009, "cells": 6}, "mean_bond_length_angstrom": {"mean": 2.381, "standard_error": 0.002, "cells": 6}, "formation_energy_ev_per_atom": {"mean": -0.198, "standard_error": 0.003, "cells": 6}, "reuss_lower_bound_on_youngs_modulus_gpa": 16.388, "neighbours": {"As": {"As": {"number": 0.758, "median_distance_angstrom": 2.517}, "Ge": {"number": 0.409, "median_distance_angstrom": 2.476}, "Se": {"number": 1.788, "median_distance_angstrom": 2.426}, "Si": {"number": 0.03, "median_distance_angstrom": 2.375}}, "Ge": {"As": {"number": 0.205, "median_distance_angstrom": 2.476}, "Ge": {"number": 0.106, "median_distance_angstrom": 2.525}, "Se": {"number": 3.462, "median_distance_angstrom": 2.388}}, "Se": {"As": {"number": 0.328, "median_distance_angstrom": 2.426}, "Ge": {"number": 1.269, "median_distance_angstrom": 2.388}, "Si": {"number": 0.461, "median_distance_angstrom": 2.291}}, "Si": {"As": {"number": 0.048, "median_distance_angstrom": 2.375}, "Se": {"number": 3.952, "median_distance_angstrom": 2.291}}}, "spectrum": {"note": "Near and below the gap it includes the defect states that so fast a quench leaves.", "photon_energy_ev": [0.6, 1.1, 1.6, 2.1, 2.6, 3.1, 3.6, 4.1, 4.6], "epsilon_2": [0.0, 0.097, 0.811, 1.128, 2.842, 4.592, 5.682, 6.415, 7.351]}, "notes_on_the_results": {"remarks": ["HSE06's highest filled and lowest empty levels at Γ, which may be a defect's, lie 1.38, 1.09, 1.56, 1.40 eV apart in the cells. It puts the six levels on each side of the gap 0.51 eV further apart, on average, than r²SCAN does.", "The cells' own indices are 2.630, 2.602, 2.536, 2.565, and those cells' mean density is 4.135 g/cm³."]}, "run_times": ["melt and quench on a learned NEP in LAMMPS, and an anneal on PET-MAD-S 1.6, 6 runs (98 to 102 atoms): 1,086 to 1,148 s each on 4 vCPUs (AMD EPYC).", "r²SCAN+rVV10 relaxation in VASP, 6 runs (98 to 102 atoms): 274 to 1,405 s each on 16 vCPUs (AMD EPYC, Intel Xeon).", "r²SCAN response to a field in VASP, 4 runs (98 to 102 atoms): 2,066 to 3,154 s each on 16 vCPUs (AMD EPYC).", "r²SCAN+rVV10 force constants in VASP, 4 runs (98 to 102 atoms): 521 to 722 s each on 16 vCPUs (AMD EPYC).", "r²SCAN+rVV10 elastic constants in VASP, 6 runs (98 to 102 atoms): 720 to 1,209 s each on 16 vCPUs (AMD EPYC, Intel Xeon).", "HSE06 levels in VASP, 4 runs (98 to 102 atoms): 195 to 225 s each on 16 vCPUs (AMD EPYC).", "r²SCAN optical spectrum in VASP, 4 runs (98 to 102 atoms): 500 to 661 s each on 16 vCPUs (AMD EPYC)."]}